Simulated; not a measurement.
{"formula": "MnNiSb", "space_group": "F-43m", "property": "sound speeds, the Debye temperature, and rough estimates of the thermal conductivity", "method": {"name": "Christoffel's equation for sound, starting from the crystal as relaxed in PBE", "program": "dft", "run_in": "PBE", "by_quantity": ["Debye temperature, longitudinal speed of sound, transverse speed of sound: PBE, from the elastic constants"], "in_general": "The elastic constants, from strained cells in the ground state's own method, give the speeds and the Debye temperature. Cahill's model gives the conductivity of a glass, and Slack's formula a rough one for the crystal, with no scattering calculated and the anharmonicity guessed from Poisson's ratio. In our test on 51 measured crystals, with r²SCAN's elastic constants, Slack's was typically off by a factor of 2.6, either way. The ground state's own program gives the stresses. Our own scripts fit the elastic constants to them, and apply the published formulas."}, "structure": {"cell": {"a": 5.909}, "sites": [["Mn", "4a", 0, 0, 0], ["Ni", "4c", 0.25, 0.25, 0.25], ["Sb", "4b", 0.5, 0.5, 0.5]], "relaxed_in": "PBE", "starting_structure": "a measured one from the Crystallography Open Database"}, "values": {"longitudinal_sound_speed_of_a_polycrystal_in_km/s": 4.85, "shear_sound_speed_of_a_polycrystal_in_km/s": 2.57, "Debye_mean_of_the_sound_speeds_in_km/s": 2.87, "highest_sound_speed_in_any_direction_in_km/s": 4.94, "lowest_sound_speed_in_any_direction_in_km/s": 2.38, "acoustic_impedance_of_a_polycrystal_in_MRayl": 36.7, "Debye_temperature_from_the_elastic_constants_in_K": 331, "least_lattice_thermal_conductivity_at_300_K_by_Cahill's_model_in_W/(m_K)": 0.76, "lattice_thermal_conductivity_at_300_K_by_Slack's_formula_in_W/(m_K)": null}, "notes_on_the_results": {"notes": ["Sound, from the elastic constants by the DFT code's PBE: in a polycrystal 4.85 km/s lengthwise and 2.57 in shear, from a bulk modulus of 112 GPa, a shear modulus of 50.0 GPa and a density of 7.58 g/cm³. Its acoustic impedance is 36.7 MRayl.", "The three waves' speeds in km/s are 4.72, 2.70 and 2.70 along a. Over all directions they range from 2.38 to 4.94.", "Debye temperature: 331 K, from a mean speed of 2.87 km/s, which is over the single crystal's directions and weights the slowest waves most.", "Cahill's model gives 0.76 W/(m K) at 300 K for the conductivity that its lattice would have as a glass, which is roughly the least that it could have.", "In PBE it is a metal, whose electrons carry and scatter heat, so Slack's estimate is left out."]}, "run_times": {"this_calculation": ["PBE relaxation in a fixed cell for the elastic constants, 2 runs (3 atoms, 18×18×18 k-mesh, spin-polarised): 61 s (3 steps) and 1.8 min (4 steps) on 16 vCPUs (AMD EPYC).", "PBE relaxation in a fixed cell for the elastic constants (3 atoms, 18×18×18 k-mesh, spin-polarised, 1 step): 16 s on 4 vCPUs (AMD EPYC).", "Together these used 46 vCPU-minutes."]}}